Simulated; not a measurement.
{"formula": "LaMg2Ni9", "space_group": "R-3m", "property": "magnetocrystalline anisotropy and orbital moments", "method": {"name": "r²SCAN with spin–orbit coupling, in the projected form, by second variation, summed by tetrahedra, without the spins' canting", "program": "dft", "known_error": "On 20 ferromagnetic metals in our tests, given their measured structures and orders, it had the measured easy direction for 16 and the anisotropy constant within a factor of two for 10, but another order can reverse its sign. r²SCAN has no unique form for spins that can tilt. On 60 random magnets with small cells, in the DFT code but with smearing, older PAW data and coarser k-meshes, the spin–orbit part in its multicollinear form, which we trust less, differed from the projected form's by a median of 21%, and had the other sign for 6."}, "notes": ["The anisotropy is for 0 K, and includes the dipolar energy. We haven't tested the orbital moments against measurements.", "An element's sites are numbered as they come in the structure."], "caution": "The crystal's structure or ground state is in some doubt; see the notes after the results.", "structure": {"cell": {"a": 4.866, "c": 23.522}, "sites": [["La", "3a", 0, 0, 0], ["Mg", "6c", 0, 0, 0.1451], ["Ni", "3b", 0, 0, 0.5], ["Ni", "6c", 0, 0, 0.3337], ["Ni", "18h", 0.1652, 0.8348, 0.248]], "relaxed_in": "r²SCAN", "starting_structure": "a measured one from the Crystallography Open Database"}, "values": {"anisotropy_constant_MJ_per_m3": -0.052, "anisotropy_energy_meV_per_magnetic_atom": -0.0057, "easy_plane_at_right_angles_to": "c", "direction_is_clear_of_the_k_point_error": true, "field_that_turns_it_out_of_the_plane_T": 0.57, "spin_magnetisation_T": 0.23, "orbital_moments_μB": {"spins along c": {"La": -0.005, "Ni1": 0.018, "Ni2": 0.026, "Ni3": 0.035}, "spins along a": {"La": -0.005, "Ni1": 0.023, "Ni2": 0.029, "Ni3": 0.035}}}, "ground_state": {"method": "r²SCAN", "program": "dft", "energy_above_hull_meV_per_atom": 8, "magnetic_order": "ferromagnetic"}, "notes_on_the_results": {"notes": ["Spin–orbit coupling is added to the collinear state by second variation. In r²SCAN the spin moments within atomic spheres are La −0.06, Ni1 0.33, Ni2 0.39, Ni3 0.44 μB.", "The spins lie in the plane at right angles to c. Along c they cost 0.0057 meV per magnetic atom more, so K = −0.052 MJ/m³, to within about 0.017 from the k-points and how they are summed.", "In meV per magnetic atom, the energy along a less that along c is made of −0.0042 from spin–orbit coupling in second variation with smearing, −0.0018 from removing the smearing and +0.0003 from the dipolar fields between the atoms (without a sample's shape). Half the change in each element's spin–orbit energy is La +0.0058, Mg +0.0000, Ni −0.0093. That splits what two elements cause together equally between them, and would add up to the first part if second order were exact.", "Orbital moments are means over a site's atoms, projected on orthogonalised (Löwdin) atomic orbitals, in second variation, and positive where parallel to the atom's spin.", "As a magnet it has no easy axis, and so no magnetic hardness.", "The dipolar part is summed over the spin density of the run without spin–orbit coupling. It leaves out each atom's field on itself, taking an atom to be all the points that lie nearest to it.", "In its projected form, r²SCAN sees the spin density only along the direction that is being tested, so a tilt of the spins away from that direction has no exchange field. Symmetry lets the spins cant when they lie along some of these directions. The projected form leaves out the energy of that canting, which can exceed the whole anisotropy, and reverse its sign.", "The finest k-mesh has 2,048 points. The directions' energies are summed on it by tetrahedra, which have no smearing but converge more slowly with the k-mesh. The density, the spin and orbital moments and the elements' shares have a Gaussian smearing of 0.1 eV. The PAW data and the cutoff, of 528 eV, are the defaults of the DFT code.", "The remaining notes are on the crystal's structure and ground state.", "DFT often gives a metal weak moments that the real one lacks, so this one's may not be real."]}, "run_times": {"this_property": ["r²SCAN single point (12 atoms, 256 k-points, spin-polarised): 63 s on 4 vCPUs (Intel Xeon).", "NumPy and SciPy, dipolar sum over the spin density: 14 s on 4 vCPUs (Intel Xeon).", "r²SCAN single point with force-theorem magnetic anisotropy, continued from the converged state (12 atoms, 256 k-points, 2,048-point k-mesh for the non-self-consistent bands, spin-polarised): 11 min on 4 vCPUs (Intel Xeon).", "Together these used 48 vCPU-minutes."]}}